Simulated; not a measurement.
{"formula": "BaHgSnS4", "space_group": "Ama2", "property": "relaxed structure and formation energy", "method": {"name": "r²SCAN+rVV10", "program": "dft", "known_error": "On compounds with a large volume per atom in our tests, it missed measured formation enthalpies by 0.06 eV per atom and volumes by 1.7% on average. Its competing phases and elements may have used any of our builds. Put on one zero, their energies agreed within 0.13 meV per atom in nine of ten, but about one magnetic run in fifty ended in another state."}, "notes": ["The values with spin–orbit coupling rest on a further run, with no atom moved. All the others leave it out.", "The hull is built from a list of measured and predicted phases of these elements, in the same method. Most of those were relaxed by a learned potential and then loosely by DFT, which in a few left the potential's cell as it was.", "A label such as S1 counts that element's sites, in the structure's order.", "The gap in r²SCAN+rVV10 is typically 20 to 30% too narrow, by our tests."], "caution": "Some of these results are doubtful; see the notes after them.", "values": {"formation_energy_eV_per_atom": -1.045, "energy_above_hull_meV_per_atom": 4, "cohesive_energy_eV_per_atom": 3.72, "band_gap_eV": 2.3, "gap_is_direct": true, "least_direct_gap_eV": 2.3, "density_g_per_cm3": 4.97, "volume_Å3_per_atom": 27.91, "magnetic_order": "none", "formation_energy_with_spin_orbit_eV_per_atom": -1.046, "band_gap_with_spin_orbit_eV": 2.28, "least_direct_gap_with_spin_orbit_eV": 2.3, "dimensions_of_bonding": 3, "is_polar": true, "nearest_neighbours_Å": {"Sn–S": 2.35, "Hg–S": 2.43, "Ba–S": 3.22}, "neighbours": {"Ba": "8 S (4 at 3.22, 2 at 3.28 and 2 at 3.33 Å)", "Hg": "4 S (1 at 2.43, 2 at 2.62 and 1 at 2.81 Å) [HgS₄, with angles of 90, 92, 98 and 134°]", "Sn": "4 S (1 at 2.35, 2 at 2.41 and 1 at 2.44 Å) [SnS₄ tetrahedron, angles 100 to 120°]", "S1": "1 Hg at 2.43 Å, 1 Sn at 2.44 Å (Hg–S–Sn 101°) and 2 Ba at 3.22 Å", "S2": "1 Sn at 2.35 Å, 1 Hg at 2.81 Å (Sn–S–Hg 109°) and 2 Ba at 3.22 Å", "S3": "1 Sn at 2.41 Å, 1 Hg at 2.62 Å (Sn–S–Hg 83°) and 2 Ba at 3.28 and 3.33 Å"}, "shortest_distances_of_other_pairs_Å": {"Hg–Sn": 3.33}, "lowest_mixture_of_other_formulas": [{"formula": "BaSnS3", "space_group": "Pnma", "share_of_atoms": 0.714, "formation_energy_eV_per_atom": -1.373, "structure_is_from": "the Materials Project"}, {"formula": "HgS", "space_group": "P3_221", "share_of_atoms": 0.286, "formation_energy_eV_per_atom": -0.242, "structure_is_from": "the Materials Project"}], "energy_above_that_mixture_meV_per_atom": 4}, "measured": ["Measured at an unlisted temperature, in space group Pnn2: a = 10.804 Å, b = 10.840 Å and c = 6.613 Å (Zeitschrift für Naturforschung B 35, 7, 1980; COD 7221176). The relaxed volume is 0.9% larger. The relaxed crystal is more symmetric than the measured one: its cell's shape differs by strains of up to 0.5%, and its atoms are displaced by up to 0.10 Å. The measured crystal has twice as many atoms in its primitive cell.", "Measured: band gap 2.77 eV (powder).", "Measured on BaHgSnS4 (phase not stated): density 4.96 g/cm³ (orthorhombic, experimental density).", "Measured on BaHgSnS4 (β, orthorhombic): density 5.01 g/cm³ (calculated from X-ray cell).", "Measured on BaSnHgS4 (Pnn2): volume 27.66 Å³/atom (diffraction)."], "structure": {"cell": {"a": 10.829, "b": 10.831, "c": 6.663}, "sites": [["Ba", "4a", 0, 0, 0], ["Hg", "4b", 0.25, 0.1749, 0.45], ["Sn", "4b", 0.25, 0.2875, 0.9853], ["S", "4b", 0.25, 0.0959, 0.7913], ["S", "4b", 0.25, 0.4477, 0.747], ["S", "8c", 0.079, 0.2658, 0.2151]], "relaxed_in": "r²SCAN+rVV10", "before_relaxation": {"source": "a calculated one from the Materials Project", "space_group": "Ama2", "cell": {"a": 11.091, "b": 11.043, "c": 6.743}, "sites": [["Ba", "4a", 0, 0, 0], ["Hg", "4b", 0.25, 0.1714, 0.4477], ["Sn", "4b", 0.25, 0.2881, 0.986], ["S", "4b", 0.25, 0.0983, 0.7939], ["S", "4b", 0.25, 0.4478, 0.7488], ["S", "8c", 0.0817, 0.2652, 0.2151]]}}, "notes_on_the_results": {"notes": ["A learned potential took the relaxation's first steps, and DFT finished it. Its relaxation looked for no distortion of lower symmetry, except any that an order of spins or orbitals brings. A separate calculation of its harmonic phonons, in the same method, gave an imaginary mode. That may mean that the crystal would distort at 0 K. These values are for the structure as given.", "Through its 8 S, Ba shares edges with 2 Ba, 2 Hg and 2 Sn, and corners with 4 Ba, 4 Hg and 4 Sn. Through its 4 S, Hg shares edges with 2 Ba and 1 Sn, and corners with 4 Ba and 2 Sn. Through its 4 S, Sn shares edges with 2 Ba and 1 Hg, and corners with 4 Ba and 2 Hg.", "The formation energy is relative to bcc Ba, solid Hg, grey Sn and orthorhombic S₈.", "Another structure of this formula, a measured one (COD 7221176) in space group Pnn2, is level with the crystal, and has nearly the same volume.", "The relaxed crystal is itself among the listed phases, one from the Materials Project, and the Materials Project or the COD lists a sample in its space group.", "No moments survive from a start with parallel spins.", "The band gap is direct, at Γ. The valence bands are as high at the zone-boundary point k = (0, 1, 0), to within 0.01 eV. Here k is in the reciprocal axes of the conventional cell."]}, "run_times": {"relaxation_and_ground_state": ["r²SCAN+rVV10 single point, 3 runs (14 atoms): from 14 s (18 k-points) to 29 s (32 k-points, spin-polarised) on 4 vCPUs (AMD EPYC), summing to 68 s.", "r²SCAN+rVV10 relaxation (14 atoms, 32 k-points, 6 steps): 14 s on 16 vCPUs (AMD EPYC).", "r²SCAN+rVV10 single point with band energies (14 atoms, 32 k-points, bands at 54 k-points): 14 s on 16 vCPUs (AMD EPYC).", "r²SCAN+rVV10 single point with band energies (14 atoms, 32 k-points, bands at 8 k-points): 20 s on 4 vCPUs (AMD EPYC).", "r²SCAN+rVV10+SOC single point with band energies (14 atoms, 18 k-points, bands at 8 k-points): 18 s on 16 vCPUs (AMD EPYC).", "Together these used 18 vCPU-minutes."]}}